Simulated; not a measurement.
{"step": "SiHCl3* → SiCl3* + H*", "covered_by": "Rh*, 32 in the cell, or 20.2 a nm²", "face": "MnP-type RhSi(011)", "about": "Part of a network of reactions for the thermal atomic layer deposition of RhSi on itself. The slab was cut from the crystal at rev-vdW-DF2's lattice (a = 5.570, b = 3.107, c = 6.393 Å), and is 7.0 Å thick, with its lowest 50% of atoms held and Si outermost. In rev-vdW-DF2 it had the lowest surface energy of 38 endings of 9 low-index faces that aren't polar, each in its smallest cell, at chemical potentials midway between those of the film's equilibria with its two neighbouring solids. In rev-vdW-DF2's tests of this slab with Cl, CO and an adatom, a finer k-mesh than the energies' moved an energy of adsorption by up to 0.02 eV (1.2%), and more held layers by 0.05 eV (3.8%), where the percentages are of those energies' mean size. The film is taken to be this form of the crystal, though it may grow in another, or be amorphous.", "method": "Plane-wave PAW DFT in our DFT code. rev-vdW-DF2 made the structures and vibrations, from starts that learned potentials proposed, and r²SCAN+rVV10, optB88-vdW and RPBE are single points on those structures. optB88-vdW is close kin to rev-vdW-DF2, so their agreement shows little. RPBE has no dispersion, so it binds large fragments too weakly, to the slab and to each other. A star marks what is adsorbed. Energies are electronic, with no zero-point energy unless they say so. PET-MAD ran with D3 dispersion. The slab is Rh48Si48, with its lowest 48 atoms held, in a cell of 1.58 nm² by 27.5 Å, with a dipole correction. Its k-mesh is 2×2 shifted for structures and 2×2 shifted for energies, which are extrapolated from a Gaussian smearing of 0.2 eV. Each energy had a search for lower electronic states. rev-vdW-DF2's also tested for a magnet, and the other methods have spin only where it found one. In a bond or a structure the slab's atoms are marked (s) and the layer's (l), and z is from the slab's highest atom under the layer alone. Atoms count as bonded within 1.22 times the sum of their covalent radii plus 0.1 Å, and hollows of different stacking aren't told apart. Wavenumbers are with the slab held still, so by the reduced mass the stretch of a bond to one of its atoms is too low, by up to about half where that atom is much the lighter. The layer is held still too, so the stretch of a heavy atom's bond to one of its light atoms can be several times too low. The layer serves as the surface. Its atoms stay near their places in the lowest arrangement found in which all touch the slab, and none of the slab's moves by over about 1.8 Å. Each energy is taken against that layer alone. Whatever the equation names is added to the whole layer. Whether such a layer would form, or last at a process's temperature, isn't tested here. Each reactant and product is at its lowest found, in a cell of its own with the whole layer. But SiHCl3* was sought by landing the free molecule, so a lower form may lie behind a barrier. A path may pass through such a form, and the values still count from the given one.", "the_layer_alone_in_rev-vdW-DF2": {"copies_by_their_bonds": {"Rh to 4 Rh and 2 Si": 8, "Rh to 1 Rh and 2 Si": 8, "Rh to 1 Si": 8, "Rh to 1 Rh and 1 Si": 8}, "contacts_of_bonding_length_between_copies": {"Rh–Rh": 96}, "it_rebuilds_the_face": "It moves atoms of the slab by up to about 0.8 Å."}, "search": "The learned potential PET-MAD began 18 scans and 40 guesses with the bonds half made, and refined the lowest. DFT tried 2 of its lowest paths, and a lower one may exist. Moves between sites are taken to be faster than the step.", "known_errors": ["Against 15 barriers of small molecules on Ru, Rh, Ir and NiAl, derived from measurements (three are those of functionals that match molecular beams, one of them RPBE), the mean absolute error was 0.41 eV (46% of the mean size) in rev-vdW-DF2, 0.50 (55%) in r²SCAN+rVV10, 0.35 (39%) in optB88-vdW and 0.16 (18%) in RPBE. On average rev-vdW-DF2 put the 7 from the gas 0.56 eV (77%) too low, the 5 splittings on the surface 0.29 eV (31%) too low and the 3 recombinations 0.28 eV (22%) too high. In rev-vdW-DF2, 29 differences between them of over 0.2 eV (0.87 on average) were 58% off, and 86% had the right sign. So rev-vdW-DF2 missed our pass mark (0.2 eV and 25%, with differences under 50% off and 85% right in sign). RPBE met it. Trends between faces are barely tested. No measured case had a halogen, a precursor or a large ligand, or was on Mo or a silicide.", "That check is of clean faces. Among spectators only two values were checked, water's binding among O on Ru and CO's barrier to burning among O on Rh (with 0.44 of a layer, against the measured 0.5), and the mean absolute error was 0.18 eV (20% of the mean size) in rev-vdW-DF2, 0.33 (37%) in r²SCAN+rVV10, 0.18 (21%) in optB88-vdW and 0.27 (30%) in RPBE. These are too few for a pass.", "A lower arrangement may exist. A fragment that is no step's reactant has seldom had such a start.", "Of 161 random states and tops on covered faces, a search twice as long from another seed found one lower by over 0.1 eV for 29 (18%), by 1.12 eV at most, and only a higher one for 25. It found one for 1 of the 2 that had none.", "In 14 random cases with no spin in the narrower cells, VASP's r²SCAN+rVV10 gave the saddles' heights over their two ends within 0.008 eV of this program's on average (1.0% of their mean size), and 0.04 eV at worst."], "outcome": "On the lowest proposed path DFT couldn't converge this step's saddle, so the barrier is only an estimate, which may be too high or too low. The top is no stationary point: DFT relaxed it with its reacting coordinates held where PET-MAD's path was highest, and with springs on any other bond within the adsorbate that was about to part. ", "top_above_the_reactants_eV": {"clean": {"rev-vdW-DF2": 0.04, "r²SCAN+rVV10": 0.04, "optB88-vdW": 0.08, "RPBE": 0.14}}, "top_above_the_free_molecule_eV": {"clean": {"rev-vdW-DF2": -0.46, "r²SCAN+rVV10": -0.51, "optB88-vdW": -0.5, "RPBE": 0.37}}, "in_rev-vdW-DF2": {"apart": {"SiHCl3*": "Cl to 1 Rh (×2)", "H*": "H to 3 Rh"}, "at_the_top": {"bonds_to_the_slab_Å": {"Cl1–Rh(l)": [2.44], "Cl5–Rh(l)": [2.44]}, "own_bonds_Å": {"Cl1–Si2": 2.1, "Si2–H3": 1.47, "Si2–Cl4": 2.04, "Si2–Cl5": 2.12}, "bader_charge_e": -0.03, "bader_charges_e": {"Cl1": -0.68, "Si2": 2.68, "H3": -0.61, "Cl4": -0.74, "Cl5": -0.67}, "work_function_eV": {"the_layer_alone": 5.11, "with_it": 4.62}, "wavenumbers_cm-1": "120i 22 29 47 74 113 131 167 180 374 488 541 739 779 2241", "structure_Å": "Cl1 0.00 0.00 4.85; Si2 -0.29 2.05 5.15; H3 -0.25 2.15 6.62; Cl4 -2.13 2.71 4.55; Cl5 1.28 3.38 4.64; Rh(l) 0.34 0.59 2.51; Rh(l) 0.92 4.40 2.45"}}, "notes": ["SiHCl3* is taken as it lands from the gas, with no full bond from its Si to the slab. A form with one may be much lower, and may be the one in which it lands on another face.", "Past the top further bonds part, to give SiCl* + 2 Cl* + H*, so the path doesn't end at the equation's products.", "In RPBE the reactant lies above the free molecule at this structure, so barriers and rates from that state mean little there."], "doubts": ["Some of these results are doubtful; see the notes after them."], "notes_on_the_results": {"doubts": ["In rev-vdW-DF2 1 of 5 starts of SiHCl3* didn't stay as they were. The lowest of those became SiCl3* + H*, 1.75 eV below the given state, which may be short-lived.", "On PET-MAD 77 of 112 starts of SiHCl3* broke up, so it may split as it lands. Its state is only the lowest that stayed whole."]}, "run_times": ["a search for a fragment's layers with the learned potential PET-MAD (132 atoms): 3,037 s on 16 vCPUs (AMD EPYC).", "anneals by molecular dynamics, and relaxations with a learned potential, and not DFT (128 atoms): 124 s on one shared H100.", "relaxations with a learned potential, and not DFT (128 atoms): 2 s on one shared H100.", "rev-vdW-DF2 relaxation of a slab in our DFT code, 4 runs (128 atoms): 249 to 654 s each on 16 vCPUs (AMD EPYC).", "rev-vdW-DF2 single point on a slab in our DFT code, with a search for lower electronic states, 4 runs (128 to 133 atoms): 83 to 816 s each on 16 vCPUs (AMD EPYC, Intel Xeon).", "a search for a fragment's poses with the learned potential PET-MAD (133 atoms): 1,121 s on 16 vCPUs (AMD EPYC).", "a search for a step's saddles with the learned potential PET-MAD (133 atoms): 2,291 s on 16 vCPUs (Intel Xeon).", "rev-vdW-DF2 search for a saddle and its ends in our DFT code, with the learned potential PET-MAD choosing the steps (133 atoms): 11,564 s on 16 vCPUs (Intel Xeon).", "r²SCAN+rVV10 single point on a slab in our DFT code, with a search for lower electronic states, 2 runs (128 to 133 atoms): 228 to 575 s each on 16 vCPUs (AMD EPYC, Intel Xeon).", "optB88-vdW single point on a slab in our DFT code, with a search for lower electronic states, 2 runs (128 to 133 atoms): 60 to 83 s each on 16 vCPUs (AMD EPYC, Intel Xeon).", "RPBE single point on a slab in our DFT code, with a search for lower electronic states, 2 runs (128 to 133 atoms): 65 to 69 s each on 16 vCPUs (Intel Xeon).", "rev-vdW-DF2 force constants of an adsorbate by finite differences in our DFT code (133 atoms): 1,314 s on 16 vCPUs (Intel Xeon)."]}